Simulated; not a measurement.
{"formula": "ZnO", "space_group": "P6_3mc", "property": "point defect", "of": {"defect": "C on Zn's site"}, "method": {"name": "DD-RSH-CAM supercell at one k-point, with the atoms relaxed from where r²SCAN left them after a search in PBEsol, and corrected for its size, with r²SCAN's changes of energy in a larger supercell of 140 atoms", "program": "VASP 6.6.1, with our DFT code for the band gap and the permittivities, and pydefect 0.10.1 for the correction", "known_error": "This sort of defect wasn't checked systematically, but donors' levels deeper than 0.1 eV were 0.4 eV from measured ones on average, and anion vacancies' 0.2 eV; those tests had no larger supercell and no relaxation in the hybrid. This method failed a later check on impurities of many sorts, though it would have passed without the cases in Ge. It missed 6 of 24 measured levels, and we allowed at most a fifth. With each missed one put at a band edge, it was off by 19% of the gap on average, and a guess of mid-gap by 28%. That leaves out 82 more, which it hadn't settled or hadn't been run for. Of the 17 in hosts other than Ge it missed 3, and was off by 14%, against that guess's 25%."}, "notes": ["Charges from +2 to 0 were calculated, in a supercell of 72 atoms whose images lie 9.7 Å apart. There, at one mean-value k-point, away from Γ, VASP relaxed eleven defect structures with PBEsol, and then, with r²SCAN, the best at each charge that the defect held. A relaxation stops, often at its first step in the second functional, once it is predicted to gain under 4 meV more in the first or 8 meV in the second, and that gain is counted. One that runs out of steps may have up to 50 meV left. The size correction (after Kumagai and Oba) uses a static permittivity of 8.8 to 9.7 by axis.", "The remaining notes are on the crystal's structure and ground state.", "The gap of an oxide of Zn, Cd, In or tetravalent Sn in r²SCAN is often half the real one."], "caution": "Some of these results are doubtful; see the notes after them.", "values": {"stable_charges": null, "transition_levels": null}, "structure": {"cell": {"a": 3.235, "c": 5.212}, "sites": [["Zn", "2b", "1/3", "2/3", 0], ["O", "2b", "1/3", "2/3", 0.3795]], "relaxed_in": "r²SCAN", "starting_structure": "a measured one from the Crystallography Open Database"}, "ground_state": {"method": "r²SCAN", "program": "our DFT code", "energy_above_hull_meV_per_atom": 0, "magnetic_order": "none"}, "notes_on_the_results": {"notes": ["VASP then relaxed the perfect cell and two of the defect's structures in DD-RSH-CAM, on the same lattice. The perfect cell's atoms moved by up to 0.01 Å, which gained 0.01 eV, and the defect's structures were given the same moves beforehand. The valence-band top is the perfect cell's highest level, moved by r²SCAN's step from its k-point to the true top, and the gap of 3.9 eV is DD-RSH-CAM's by our DFT code. DD-RSH-CAM's share of exact exchange falls from 100% at short range to 23% at long range, which is the inverse of the crystal's electronic permittivity, and is half way between at 0.3 Å.", "With r²SCAN, VASP also relaxed the states that are stable or nearly so in a larger supercell, of 140 atoms whose images lie 12.4 Å apart, and corrected them likewise. That changed their energies by −0.03 eV at +2. DD-RSH-CAM wasn't run in that cell, and its energies at those charges are given the same changes.", "Its levels in DD-RSH-CAM aren't settled, since at a charge of +1 a carrier has a wide orbital, which in so small a cell gains up to 0.4 eV too much by exchange with itself.", "Counting from the valence-band top, the study from r²SCAN's energies, in HSE06's gap of 2.5 eV, has (+2/+1) shallow, about 0.13 eV from the conduction-band bottom by a hydrogen-like model; (+1/0) shallow, about 0.034 eV from the conduction-band bottom by a hydrogen-like model.", "These further numbers aren't settled. By DD-RSH-CAM's own states, at +2 and +1, (+2/+1) lies 0.16 eV below the conduction-band bottom. The energy of so spread an electron depends on the cell. At its one k-point, the perfect crystal's lowest empty level lies 0.91 eV above the conduction-band bottom, and the electron gains up to 0.43 eV by exchange with itself.", "The functionals r²SCAN and HSE06 agree that this defect can turn positive (a donor level), and that it is stable at a charge of +2, +1 and 0. A level counts here however deep it is, and needn't dope the crystal. Further charges may be stable in each. The defect has no settled list of charges in DD-RSH-CAM. Of the levels that can be compared, (+2/+1) differs most: r²SCAN and HSE06 make it shallow by the same hydrogen-like model, and differ by under 1% of the gap. Levels that aren't settled in DD-RSH-CAM are left out of this comparison, and the functionals may differ more on those. These results aren't independent: each hybrid starts from r²SCAN's structures and spins and tries no other charge, and r²SCAN takes HSE06's band edges.", "Across a series of dopants on Zn's site in this crystal, r²SCAN and HSE06 mostly agree on the trend of the levels that both give as values. Among 14 dopants, 63 pairs of those levels have the same charges and lie at least 5% of the gap apart in some functional, and both put 62 of these pairs in the same order. That leaves out any level that one of them doesn't settle, on which they may agree less. On whether a dopant can turn positive, negative, both or neither anywhere in the gap, they agree for 13 of the 13 whose stable charges both give. DD-RSH-CAM has too few of those levels to be compared."]}, "run_times": {"this_property": ["Our DFT code, r²SCAN DFPT permittivity and Born charges with their ground state (4 atoms, 600 k-points, further k-points of its own for the field's response): 21 s on 4 vCPUs (Intel Xeon).", "Our DFT code, RPA@r²SCAN dielectric matrix at one q-point with its ground state (4 atoms, 18 k-points, 424 empty bands, 150 eV screening cutoff): 4 s on 4 vCPUs (Intel Xeon).", "Our DFT code, DD-RSH-CAM single point (4 atoms, 405 k-points): 11 s on 16 vCPUs (Intel Xeon).", "Our DFT code, DD-RSH-CAM's screened stand-in single point with band energies (4 atoms, 405 k-points, bands at 1 k-point): 10 s on 16 vCPUs (Intel Xeon).", "Our DFT code, r²SCAN single point (4 atoms, 245 k-points): 4 s on 4 vCPUs (Intel Xeon Platinum 8488C).", "Our DFT code, HSE06 single point with band energies (4 atoms, 405 k-points, bands at 1 k-point): 16 s on 16 vCPUs (AMD EPYC).", "Our DFT code, r²SCAN single point with band energies (4 atoms, 486 k-points, bands at 4 k-points): 6 s on 4 vCPUs (Intel Xeon Platinum 8488C).", "Our DFT code, r²SCAN DFPT Γ-point phonons, permittivity and Born charges with their ground state (4 atoms, 600 k-points, further k-points of its own for the field's response): 44 s on 4 vCPUs (Intel Xeon).", "pydefect, finite-size charge corrections, 10 runs: 2 to 4 s each on 4 vCPUs, summing to 22 s.", "Its runs, timed or not, include those on the perfect crystal, and the semilocal search for the defect's structures."]}}